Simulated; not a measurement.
{"formula": "Na3CrV2Te6", "space_group": "C2/m", "property": "plasma frequency and Fermi velocity", "method": {"name": "r²SCAN+rVV10", "program": "The DFT code and BoltzTraP2 26.3.1", "known_error": "In our tests on 28 metals, its plasma frequencies missed the measured ones by 13% in the median and were mostly too high, most of all in the magnets Fe and FeSn, at 1.7 and 2.6 times the measured."}, "notes": ["BoltzTraP2 interpolated the bands from 504 irreducible k-points. The sums over the Fermi surface are at 300 K, without spin–orbit coupling. The plasma frequency is Drude's, unscreened. All electrons are taken to have one mean free path λ, which isn't calculated. Correlations that make electrons heavier are left out.", "These are the figures of the magnetic order that is given, and can change much with that order.", "The remaining notes are on the crystal's structure and ground state.", "r²SCAN+rVV10 can give a metal moments that are too large, or that the real one lacks, and can choose the wrong order."], "caution": "The crystal's structure or ground state is in some doubt; see the notes after the results.", "structure": {"cell": {"a": 7, "b": 11.959, "c": 7.752, "beta": 107.34}, "sites": [["Na", "2a", 0, 0, 0], ["Na", "4g", 0, 0.3251, 0], ["Cr", "2d", 0, 0.5, 0.5], ["V", "4h", 0, 0.1524, 0.5], ["Te", "4i", 0.2484, 0, 0.7178], ["Te", "8j", 0.2284, 0.3325, 0.7021]], "relaxed_in": "r²SCAN+rVV10", "starting_structure": "a calculated one from the Alexandria database"}, "values": {"plasma_frequency_eV": 0.98, "rms_fermi_velocity_1e5_m_per_s": 1.72, "resistivity_times_mean_free_path_1e-16_ohm_m2": 104, "lowest_plasma_frequency_eV": 0.45, "highest_plasma_frequency_eV": 1.2, "resistivity_times_mean_free_path_along_best_axis_1e-16_ohm_m2": 66.7, "resistivity_times_mean_free_path_along_worst_axis_1e-16_ohm_m2": 361, "spin_polarisation_of_current_percent": -8}, "ground_state": {"method": "r²SCAN+rVV10", "program": "dft", "energy_above_hull_meV_per_atom": 8, "magnetic_order": "ferromagnetic", "kind_of_order_is_decided_in_this_method": false}, "notes_on_the_results": {"notes": ["The plasma frequency is 1.20 eV along b, 1.11 at 7° from a and 0.45 at 7° from the normal to the ab plane, with a root mean square of 0.98.", "The resistivity times λ is 66.7 × 10⁻¹⁶ Ω m² along b, 90.6 at 12° from a and 361 at 12° from the normal to the ab plane, with a harmonic mean of 104.", "The mean plasma frequency is 0.66 eV for the majority spin and 0.72 eV for the minority spin, which add in squares. In these sums the two spins have 0.28 and 0.04 states per eV and atom, with root-mean-square velocities of 1.26 and 3.36 × 10⁵ m/s. With one relaxation time, the current's spin polarisation is 8%, in favour of the minority spin.", "The remaining notes are on the crystal's structure and ground state.", "The magnetic order is undecided, since the lowest states are too close to rank with confidence."]}, "run_times": {"this_property": ["r²SCAN+rVV10 single point with band energies, 5 runs (12 atoms, 294 k-points, spin-polarised): from 63 s (bands at 77 k-points) to 2.0 min (bands at 320 k-points) on 16 vCPUs (Intel Xeon), summing to 7.0 min.", "BoltzTraP2, band interpolation and Boltzmann transport, 3 runs (12 atoms): from 4 s (8 bands, 77 irreducible k-points) to 5 s (9 bands, 504 irreducible k-points) on 4 vCPUs (AMD EPYC), summing to 14 s.", "Together these used 1.9 vCPU-hours."]}}